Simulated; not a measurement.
{"material": "amorphous Al₀.₇Y₀.₃O₀.₉₁N₀.₃₉ on 4H-SiC", "family": "amorphous insulators on GaN and silicon carbide", "design": {"channel": "4H-SiC", "host": "Al", "guest": "Y", "share": 0.3, "nitrogen": 0.3}, "what": "one periodic stack of amorphous Al₀.₇Y₀.₃O₀.₉₁N₀.₃₉ and 4H-SiC(0001), with two interfaces", "formula": "Al35Y15C120H24N22O54Si120", "method": "Quenched from the melt with the learned potential PET-MAD, and partly relaxed in r²SCAN with the channel's inner planes held. The barriers use this stack's line-up, HSE06 edges for the channel, and dielectric-dependent PBE0 edges for the vibrating glass. The channel is two mirrored halves, whose backs are capped with hydrogen and face each other across a gap.", "check_against_measurements": {"summary": "Barriers for holes were compared with 18 photoemission values from three groups, mostly of simple oxides on GaN. A change of insulator within one group's values was 0.63 eV off, against 1.03 eV for predicting no change, but among the metal oxides alone it was hardly better than predicting no change. Barriers for electrons failed the same check (1.6 eV off, no better than no change), and oxynitrides, the interface's own dipole and the other properties are unchecked.", "properties": {"barrier for holes": {"bar": "missed, with an error in a change of 0.63 eV, where 0.5 was allowed and predicting no change gives 1.03", "least_change_taken_as_resolved": "0.65 eV"}}, "failed": {"barrier for electrons": "an error in a change of 1.63 eV, against a bar of 0.50 and 1.60 for predicting no change"}}, "known_limit": "Against 12 measured cases on GaN and SiC, ten of this method's conduction edges were within about 0.8 eV, as often high as low. MgO's was about 3 eV too low, and that of an oxide of Al and Ti 1.5 eV too high. So a change in the barrier for electrons between insulators was no better than predicting none.", "caveats": ["By our own rule, a cell is partly crystallised if its cations' strongest Bragg peak is over half a perfect crystal's. Glassy ones have 0.15 to 0.4 of it, and some lie between.", "The hybrid's gaps of these glasses can miss those of real films by about 2 eV either way. Silica's is 9.9 eV against a measured 8.9 (Afanas'ev and Stesmans, 2000), and MgO's barriers on GaN are 2.3 eV for holes and 0.1 for electrons, against a measured 1.2 and 2.8 (Supardan and colleagues, 2019)."], "against_photoemission": "This very pair wasn't compared. In the check's Al₂O₃ on 4H-SiC, the insulator's conduction edge over the channel's valence edge is 0.82 eV below one group's measured value, and the barrier for holes is 0.71 eV above one group's measured value. Nitrogen moves the valence edge, and this design may miss by another amount.", "quench_ps": 14.1, "partly_crystallised": false, "strongest_bragg_peak_of_the_cations": 0.24, "barriers_ev": {"electrons": 0.164, "holes": 1.704}, "r2scan_gap_at_one_k_point_ev": 1.809, "largest_force_left_ev_angstrom": 0.103, "structure_from_learned_potential": {"lattice_angstrom": [[9.228, 5.328, 0.0], [-9.228, 5.328, 0.0], [0.0, 0.0, 45.711]], "sites_fractional": [["Si", 0.0029, 0.5004, 0.5998], ["Si", 0.17, 0.8345, 0.6023], ["Si", 0.0062, 0.005, 0.6017], ["Si", 0.1695, 0.3348, 0.5994], ["Si", 0.3368, 0.6652, 0.5971], ["Si", 0.3375, 0.1701, 0.6014], ["Si", 0.5029, 0.5028, 0.6004], ["Si", 0.6681, 0.8386, 0.6014], ["Si", 0.5, 0.9999, 0.5996], ["Si", 0.6714, 0.3316, 0.5982], ["Si", 0.8409, 0.6687, 0.6], ["Si", 0.8356, 0.1707, 0.5999], ["C", 0.1686, 0.6676, 0.5864], ["C", 0.3328, 0.0017, 0.5866], ["C", 0.1701, 0.1673, 0.5865], ["C", 0.338, 0.5003, 0.5848], ["C", 0.5027, 0.8335, 0.5852], ["C", 0.5043, 0.3361, 0.5869], ["C", 0.6712, 0.6702, 0.5878], ["C", 0.8372, 0.0031, 0.5875], ["C", 0.6683, 0.1654, 0.5852], ["C", 0.8367, 0.5012, 0.5856], ["C", 0.0048, 0.8371, 0.5871], ["C", 0.0014, 0.3348, 0.5857], ["Si", 0.1667, 0.6671, 0.5447], ["Si", 0.3323, 0.0001, 0.5452], ["Si", 0.167, 0.1659, 0.545], ["Si", 0.3343, 0.4999, 0.544], ["Si", 0.5009, 0.8335, 0.5443], ["Si", 0.5002, 0.3335, 0.5449], ["Si", 0.6672, 0.6675, 0.5452], ["Si", 0.8341, 0.0006, 0.5452], ["Si", 0.6669, 0.1662, 0.5443], ["Si", 0.834, 0.5003, 0.5443], ["Si", 0.0015, 0.8347, 0.5452], ["Si", 0.9999, 0.3336, 0.5445], ["C", 0.1667, 0.5, 0.5308], ["C", 0.3333, 0.8333, 0.5308], ["C", 0.1667, 1.0, 0.5308], ["C", 0.3333, 0.3333, 0.5308], ["C", 0.5, 0.6667, 0.5308], ["C", 0.5, 0.1667, 0.5308], ["C", 0.6667, 0.5, 0.5308], ["C", 0.8333, 0.8333, 0.5308], ["C", 0.6667, 1.0, 0.5308], ["C", 0.8333, 0.3333, 0.5308], ["C", 0.0, 0.6667, 0.5308], ["C", 0.0, 0.1667, 0.5308], ["Si", 0.1667, 0.5, 0.4893], ["Si", 0.3333, 0.8333, 0.4893], ["Si", 0.1667, 1.0, 0.4893], ["Si", 0.3333, 0.3333, 0.4893], ["Si", 0.5, 0.6667, 0.4893], ["Si", 0.5, 0.1667, 0.4893], ["Si", 0.6667, 0.5, 0.4893], ["Si", 0.8333, 0.8333, 0.4893], ["Si", 0.6667, 1.0, 0.4893], ["Si", 0.8333, 0.3333, 0.4893], ["Si", 0.0, 0.6667, 0.4893], ["Si", 0.0, 0.1667, 0.4893], ["C", 0.1667, 0.6667, 0.4755], ["C", 0.3333, 0.0, 0.4755], ["C", 0.1667, 0.1667, 0.4755], ["C", 0.3333, 0.5, 0.4755], ["C", 0.5, 0.8333, 0.4755], ["C", 0.5, 0.3333, 0.4755], ["C", 0.6667, 0.6667, 0.4755], ["C", 0.8333, 0.0, 0.4755], ["C", 0.6667, 0.1667, 0.4755], ["C", 0.8333, 0.5, 0.4755], ["C", 0.0, 0.8333, 0.4755], ["C", 0.0, 0.3333, 0.4755], ["Si", 0.1667, 0.6667, 0.4343], ["Si", 0.3333, 0.0, 0.4343], ["Si", 0.1667, 0.1667, 0.4343], ["Si", 0.3333, 0.5, 0.4343], ["Si", 0.5, 0.8333, 0.4343], ["Si", 0.5, 0.3333, 0.4343], ["Si", 0.6667, 0.6667, 0.4343], ["Si", 0.8333, 0.0, 0.4343], ["Si", 0.6667, 0.1667, 0.4343], ["Si", 0.8333, 0.5, 0.4343], ["Si", 0.0, 0.8333, 0.4343], ["Si", 0.0, 0.3333, 0.4343], ["C", 1.0, 0.5, 0.4206], ["C", 0.1667, 0.8333, 0.4206], ["C", 0.0, 0.0, 0.4206], ["C", 0.1667, 0.3333, 0.4206], ["C", 0.3333, 0.6667, 0.4206], ["C", 0.3333, 0.1667, 0.4206], ["C", 0.5, 0.5, 0.4206], ["C", 0.6667, 0.8333, 0.4206], ["C", 0.5, 1.0, 0.4206], ["C", 0.6667, 0.3333, 0.4206], ["C", 0.8333, 0.6667, 0.4206], ["C", 0.8333, 0.1667, 0.4206], ["Si", 1.0, 0.5, 0.3792], ["Si", 0.1667, 0.8333, 0.3792], ["Si", 0.0, 0.0, 0.3792], ["Si", 0.1667, 0.3333, 0.3792], ["Si", 0.3333, 0.6667, 0.3792], ["Si", 0.3333, 0.1667, 0.3792], ["Si", 0.5, 0.5, 0.3792], ["Si", 0.6667, 0.8333, 0.3792], ["Si", 0.5, 1.0, 0.3792], ["Si", 0.6667, 0.3333, 0.3792], ["Si", 0.8333, 0.6667, 0.3792], ["Si", 0.8333, 0.1667, 0.3792], ["C", 0.1667, 0.6667, 0.3654], ["C", 0.3333, 0.0, 0.3654], ["C", 0.1667, 0.1667, 0.3654], ["C", 0.3333, 0.5, 0.3654], ["C", 0.5, 0.8333, 0.3654], ["C", 0.5, 0.3333, 0.3654], ["C", 0.6667, 0.6667, 0.3654], ["C", 0.8333, 0.0, 0.3654], ["C", 0.6667, 0.1667, 0.3654], ["C", 0.8333, 0.5, 0.3654], ["C", 0.0, 0.8333, 0.3654], ["C", 0.0, 0.3333, 0.3654], ["H", 0.1667, 0.6667, 0.342], ["H", 0.3333, 0.0, 0.342], ["H", 0.1667, 0.1667, 0.342], ["H", 0.3333, 0.5, 0.342], ["H", 0.5, 0.8333, 0.342], ["H", 0.5, 0.3333, 0.342], ["H", 0.6667, 0.6667, 0.342], ["H", 0.8333, 0.0, 0.342], ["H", 0.6667, 0.1667, 0.342], ["H", 0.8333, 0.5, 0.342], ["H", 0.0, 0.8333, 0.342], ["H", 0.0, 0.3333, 0.342], ["Si", 0.9951, 0.5079, 0.9982], ["Si", 0.1672, 0.8364, 0.999], ["Si", 0.0011, 0.006, 0.0025], ["Si", 0.1656, 0.3395, 0.002], ["Si", 0.3257, 0.6674, 0.0002], ["Si", 0.331, 0.1691, 0.9967], ["Si", 0.4978, 0.5025, 0.9992], ["Si", 0.6682, 0.8409, 0.9996], ["Si", 0.5022, 0.0053, 0.9993], ["Si", 0.6648, 0.3397, 0.0002], ["Si", 0.8331, 0.6737, 0.0028], ["Si", 0.8373, 0.1764, 0.0008], ["C", 0.1629, 0.6699, 0.0139], ["C", 0.3349, 0.0051, 0.0122], ["C", 0.1681, 0.1713, 0.0138], ["C", 0.3338, 0.5044, 0.014], ["C", 0.4987, 0.8363, 0.0127], ["C", 0.4958, 0.3349, 0.0128], ["C", 0.664, 0.6714, 0.0135], ["C", 0.8337, 0.0054, 0.0144], ["C", 0.6669, 0.1722, 0.0134], ["C", 0.8301, 0.5049, 0.0145], ["C", 0.0017, 0.8389, 0.0143], ["C", 0.0004, 0.3422, 0.014], ["Si", 0.1659, 0.6671, 0.0549], ["Si", 0.334, 0.0012, 0.0543], ["Si", 0.1675, 0.1674, 0.0552], ["Si", 0.3336, 0.5008, 0.0552], ["Si", 0.4997, 0.8338, 0.0547], ["Si", 0.4987, 0.3331, 0.0545], ["Si", 0.6656, 0.6672, 0.0551], ["Si", 0.8332, 0.0007, 0.0555], ["Si", 0.6664, 0.1676, 0.0549], ["Si", 0.833, 0.5006, 0.0554], ["Si", 0.0008, 0.8341, 0.0555], ["Si", 0.0, 0.3353, 0.0551], ["C", 0.1667, 0.5, 0.0687], ["C", 0.3333, 0.8333, 0.0687], ["C", 0.1667, 1.0, 0.0687], ["C", 0.3333, 0.3333, 0.0687], ["C", 0.5, 0.6667, 0.0687], ["C", 0.5, 0.1667, 0.0687], ["C", 0.6667, 0.5, 0.0687], ["C", 0.8333, 0.8333, 0.0687], ["C", 0.6667, 1.0, 0.0687], ["C", 0.8333, 0.3333, 0.0687], ["C", 0.0, 0.6667, 0.0687], ["C", 0.0, 0.1667, 0.0687], ["Si", 0.1667, 0.5, 0.1102], ["Si", 0.3333, 0.8333, 0.1102], ["Si", 0.1667, 1.0, 0.1102], ["Si", 0.3333, 0.3333, 0.1102], ["Si", 0.5, 0.6667, 0.1102], ["Si", 0.5, 0.1667, 0.1102], ["Si", 0.6667, 0.5, 0.1102], ["Si", 0.8333, 0.8333, 0.1102], ["Si", 0.6667, 1.0, 0.1102], ["Si", 0.8333, 0.3333, 0.1102], ["Si", 0.0, 0.6667, 0.1102], ["Si", 0.0, 0.1667, 0.1102], ["C", 0.1667, 0.6667, 0.124], ["C", 0.3333, 0.0, 0.124], ["C", 0.1667, 0.1667, 0.124], ["C", 0.3333, 0.5, 0.124], ["C", 0.5, 0.8333, 0.124], ["C", 0.5, 0.3333, 0.124], ["C", 0.6667, 0.6667, 0.124], ["C", 0.8333, 0.0, 0.124], ["C", 0.6667, 0.1667, 0.124], ["C", 0.8333, 0.5, 0.124], ["C", 0.0, 0.8333, 0.124], ["C", 0.0, 0.3333, 0.124], ["Si", 0.1667, 0.6667, 0.1653], ["Si", 0.3333, 0.0, 0.1653], ["Si", 0.1667, 0.1667, 0.1653], ["Si", 0.3333, 0.5, 0.1653], ["Si", 0.5, 0.8333, 0.1653], ["Si", 0.5, 0.3333, 0.1653], ["Si", 0.6667, 0.6667, 0.1653], ["Si", 0.8333, 0.0, 0.1653], ["Si", 0.6667, 0.1667, 0.1653], ["Si", 0.8333, 0.5, 0.1653], ["Si", 0.0, 0.8333, 0.1653], ["Si", 0.0, 0.3333, 0.1653], ["C", 1.0, 0.5, 0.1789], ["C", 0.1667, 0.8333, 0.1789], ["C", 0.0, 0.0, 0.1789], ["C", 0.1667, 0.3333, 0.1789], ["C", 0.3333, 0.6667, 0.1789], ["C", 0.3333, 0.1667, 0.1789], ["C", 0.5, 0.5, 0.1789], ["C", 0.6667, 0.8333, 0.1789], ["C", 0.5, 1.0, 0.1789], ["C", 0.6667, 0.3333, 0.1789], ["C", 0.8333, 0.6667, 0.1789], ["C", 0.8333, 0.1667, 0.1789], ["Si", 1.0, 0.5, 0.2203], ["Si", 0.1667, 0.8333, 0.2203], ["Si", 0.0, 0.0, 0.2203], ["Si", 0.1667, 0.3333, 0.2203], ["Si", 0.3333, 0.6667, 0.2203], ["Si", 0.3333, 0.1667, 0.2203], ["Si", 0.5, 0.5, 0.2203], ["Si", 0.6667, 0.8333, 0.2203], ["Si", 0.5, 1.0, 0.2203], ["Si", 0.6667, 0.3333, 0.2203], ["Si", 0.8333, 0.6667, 0.2203], ["Si", 0.8333, 0.1667, 0.2203], ["C", 0.1667, 0.6667, 0.2341], ["C", 0.3333, 0.0, 0.2341], ["C", 0.1667, 0.1667, 0.2341], ["C", 0.3333, 0.5, 0.2341], ["C", 0.5, 0.8333, 0.2341], ["C", 0.5, 0.3333, 0.2341], ["C", 0.6667, 0.6667, 0.2341], ["C", 0.8333, 0.0, 0.2341], ["C", 0.6667, 0.1667, 0.2341], ["C", 0.8333, 0.5, 0.2341], ["C", 0.0, 0.8333, 0.2341], ["C", 0.0, 0.3333, 0.2341], ["H", 0.1667, 0.6667, 0.2575], ["H", 0.3333, 0.0, 0.2575], ["H", 0.1667, 0.1667, 0.2575], ["H", 0.3333, 0.5, 0.2575], ["H", 0.5, 0.8333, 0.2575], ["H", 0.5, 0.3333, 0.2575], ["H", 0.6667, 0.6667, 0.2575], ["H", 0.8333, 0.0, 0.2575], ["H", 0.6667, 0.1667, 0.2575], ["H", 0.8333, 0.5, 0.2575], ["H", 0.0, 0.8333, 0.2575], ["H", 0.0, 0.3333, 0.2575], ["O", 0.9071, 0.0498, 0.8702], ["Y", 0.2338, 0.0257, 0.6729], ["O", 0.6456, 0.7393, 0.7618], ["O", 0.9676, 0.8721, 0.84], ["Al", 0.0764, 0.837, 0.727], ["Al", 0.1797, 0.4427, 0.7675], ["Y", 0.0933, 0.5043, 0.8439], ["N", 0.0858, 0.2092, 0.9119], ["Al", 0.5761, 0.0268, 0.8872], ["N", 0.2065, 0.5797, 0.7949], ["N", 0.1769, 0.346, 0.6355], ["Al", 0.9734, 0.0472, 0.7223], ["O", 0.802, 0.682, 0.7972], ["Y", 0.7355, 0.3583, 0.7913], ["O", 0.861, 0.674, 0.6359], ["O", 0.0888, 0.7269, 0.8448], ["Y", 0.6427, 0.0241, 0.6697], ["Al", 0.8357, 0.3543, 0.6568], ["Al", 0.2692, 0.2594, 0.7794], ["Al", 0.1497, 0.1768, 0.9481], ["O", 0.8925, 0.1226, 0.7464], ["N", 0.6865, 0.8582, 0.9608], ["O", 0.5204, 0.0087, 0.9625], ["N", 0.3006, 0.5398, 0.9043], ["N", 0.4908, 0.568, 0.8168], ["O", 0.5885, 0.4178, 0.7725], ["O", 0.8413, 0.987, 0.6939], ["O", 0.3093, 0.6523, 0.9647], ["Al", 0.7685, 0.1635, 0.7273], ["Al", 0.601, 0.5768, 0.7854], ["O", 0.0476, 0.6925, 0.7504], ["O", 0.6746, 0.85, 0.6377], ["N", 0.4904, 0.9839, 0.6357], ["O", 0.3054, 0.1253, 0.7675], ["N", 0.2908, 0.481, 0.6905], ["N", 0.729, 0.5223, 0.9144], ["O", 0.4875, 0.1404, 0.6886], ["Al", 0.6186, 0.0428, 0.8133], ["N", 0.519, 0.16, 0.8971], ["O", 0.1112, 0.6258, 0.6901], ["N", 0.5869, 0.0038, 0.7336], ["N", 0.1495, 0.1602, 0.7051], ["Y", 0.759, 0.8684, 0.8424], ["N", 0.3116, 0.0116, 0.8422], ["Al", 0.3418, 0.8162, 0.6494], ["O", 0.6326, 0.0089, 0.8511], ["Al", 0.3637, 0.1407, 0.8739], ["Al", 0.3786, 0.3963, 0.8382], ["Al", 0.3492, 0.0824, 0.8033], ["N", 0.9417, 0.3733, 0.8865], ["Y", 0.3183, 0.9621, 0.9308], ["N", 0.3473, 0.7348, 0.7417], ["O", 0.0105, 0.0099, 0.6388], ["O", 0.411, 0.822, 0.6844], ["Al", 0.2096, 0.7197, 0.769], ["O", 0.2086, 0.3839, 0.8498], ["O", 0.8749, 0.8476, 0.9119], ["O", 0.4922, 0.5038, 0.6375], ["Y", 0.5047, 0.3385, 0.9284], ["Al", 0.8484, 0.8472, 0.9496], ["O", 0.6835, 0.3254, 0.6343], ["O", 0.836, 0.1873, 0.6365], ["O", 0.598, 0.7242, 0.888], ["O", 0.9884, 0.4988, 0.6365], ["Al", 0.8217, 0.5228, 0.9481], ["O", 0.8626, 0.4861, 0.8297], ["Y", 0.9216, 0.485, 0.7184], ["Al", 0.2762, 0.8294, 0.8307], ["Y", 0.4923, 0.2048, 0.7356], ["Al", 0.2468, 0.3619, 0.887], ["Al", 0.3016, 0.3508, 0.7141], ["O", 0.1025, 0.2652, 0.7864], ["N", 0.3991, 0.331, 0.877], ["O", 0.7978, 0.1826, 0.8025], ["O", 0.8531, 0.9643, 0.7978], ["O", 0.733, 0.0755, 0.9104], ["N", 0.3153, 0.1673, 0.9583], ["Y", 0.7508, 0.4009, 0.8756], ["Al", 0.7349, 0.6737, 0.8944], ["O", 0.836, 0.687, 0.9659], ["O", 0.2711, 0.8743, 0.7933], ["O", 0.3351, 0.2507, 0.8142], ["N", 0.1715, 0.8185, 0.6408], ["O", 0.0015, 0.0072, 0.9648], ["Y", 0.0322, 0.2253, 0.6698], ["Al", 0.4142, 0.703, 0.8809], ["O", 0.8365, 0.174, 0.9652], ["O", 0.3136, 0.4005, 0.7536], ["O", 0.6681, 0.362, 0.9644], ["O", 0.8224, 0.4995, 0.6778], ["Al", 0.3271, 0.5004, 0.6518], ["N", 0.1769, 0.9952, 0.8935], ["Al", 0.5403, 0.8358, 0.7564], ["O", 0.2651, 0.9459, 0.7198], ["Al", 0.9068, 0.1893, 0.8919], ["O", 0.5406, 0.148, 0.8026], ["O", 0.473, 0.364, 0.71], ["O", 0.9658, 0.9032, 0.7452], ["Al", 0.6904, 0.031, 0.9477], ["O", 0.7509, 0.305, 0.7461], ["O", 0.1588, 0.3296, 0.9659], ["Al", 0.4023, 0.8967, 0.7175], ["Al", 0.0191, 0.0203, 0.8953], ["Y", 0.4769, 0.6693, 0.9378], ["O", 0.1713, 0.8413, 0.9638], ["Y", 0.0945, 0.4478, 0.9321], ["Al", 0.8979, 0.6759, 0.8311], ["O", 0.4977, 0.5058, 0.9629], ["N", 0.8411, 0.2574, 0.6914], ["O", 0.7689, 0.6343, 0.8595], ["O", 0.3388, 0.6593, 0.6341], ["Al", 0.0076, 0.6594, 0.6609], ["Al", 0.1265, 0.9073, 0.8573], ["Al", 0.9164, 0.1399, 0.7848], ["Y", 0.835, 0.8284, 0.6634], ["Al", 0.2417, 0.598, 0.7097], ["O", 0.5338, 0.8611, 0.797], ["Al", 0.3965, 0.6698, 0.8123], ["Al", 0.8337, 0.8294, 0.7733], ["N", 0.9762, 0.5137, 0.9617], ["Y", 0.544, 0.3512, 0.6657], ["O", 0.3502, 0.1842, 0.6376], ["O", 0.445, 0.8574, 0.9043], ["O", 0.101, 0.4614, 0.7359], ["O", 0.0046, 0.8071, 0.6905], ["N", 0.34, 0.7159, 0.8467]]}, "structure_after_r2scan": {"lattice_angstrom": [[9.228, 5.328, 0.0], [-9.228, 5.328, 0.0], [0.0, 0.0, 45.711]], "sites_fractional": [["Si", 0.0006, 0.497, 0.5994], ["Si", 0.1682, 0.8305, 0.602], ["Si", 0.0041, 0.0014, 0.6012], ["Si", 0.1674, 0.332, 0.5995], ["Si", 0.3355, 0.6617, 0.5969], ["Si", 0.3356, 0.1666, 0.6011], ["Si", 0.5013, 0.4995, 0.6002], ["Si", 0.6673, 0.8353, 0.6009], ["Si", 0.4988, 0.997, 0.5994], ["Si", 0.6699, 0.329, 0.5981], ["Si", 0.8394, 0.6651, 0.5996], ["Si", 0.8338, 0.1678, 0.5993], ["C", 0.1674, 0.6645, 0.5862], ["C", 0.3317, 0.999, 0.5865], ["C", 0.1687, 0.165, 0.5865], ["C", 0.3364, 0.4972, 0.5848], ["C", 0.5016, 0.8307, 0.5851], ["C", 0.5028, 0.3332, 0.5869], ["C", 0.67, 0.6672, 0.5877], ["C", 0.8359, 0.0006, 0.5871], ["C", 0.6669, 0.1633, 0.585], ["C", 0.8351, 0.4984, 0.5854], ["C", 0.0034, 0.8341, 0.5869], ["C", 0.0001, 0.3323, 0.5855], ["Si", 0.1664, 0.6664, 0.5446], ["Si", 0.3321, 0.9996, 0.5451], ["Si", 0.1668, 0.1656, 0.545], ["Si", 0.3341, 0.4994, 0.5441], ["Si", 0.5008, 0.833, 0.5443], ["Si", 0.5001, 0.3331, 0.5449], ["Si", 0.667, 0.6668, 0.5452], ["Si", 0.8339, 0.0002, 0.5451], ["Si", 0.6666, 0.1657, 0.5442], ["Si", 0.8337, 0.4997, 0.5443], ["Si", 0.0014, 0.8342, 0.5451], ["Si", 0.9997, 0.3331, 0.5445], ["C", 0.1667, 0.5, 0.5308], ["C", 0.3333, 0.8333, 0.5308], ["C", 0.1667, 1.0, 0.5308], ["C", 0.3333, 0.3333, 0.5308], ["C", 0.5, 0.6667, 0.5308], ["C", 0.5, 0.1667, 0.5308], ["C", 0.6667, 0.5, 0.5308], ["C", 0.8333, 0.8333, 0.5308], ["C", 0.6667, 1.0, 0.5308], ["C", 0.8333, 0.3333, 0.5308], ["C", 0.0, 0.6667, 0.5308], ["C", 0.0, 0.1667, 0.5308], ["Si", 0.1667, 0.5, 0.4893], ["Si", 0.3333, 0.8333, 0.4893], ["Si", 0.1667, 1.0, 0.4893], ["Si", 0.3333, 0.3333, 0.4893], ["Si", 0.5, 0.6667, 0.4893], ["Si", 0.5, 0.1667, 0.4893], ["Si", 0.6667, 0.5, 0.4893], ["Si", 0.8333, 0.8333, 0.4893], ["Si", 0.6667, 1.0, 0.4893], ["Si", 0.8333, 0.3333, 0.4893], ["Si", 0.0, 0.6667, 0.4893], ["Si", 0.0, 0.1667, 0.4893], ["C", 0.1667, 0.6667, 0.4755], ["C", 0.3333, 0.0, 0.4755], ["C", 0.1667, 0.1667, 0.4755], ["C", 0.3333, 0.5, 0.4755], ["C", 0.5, 0.8333, 0.4755], ["C", 0.5, 0.3333, 0.4755], ["C", 0.6667, 0.6667, 0.4755], ["C", 0.8333, 0.0, 0.4755], ["C", 0.6667, 0.1667, 0.4755], ["C", 0.8333, 0.5, 0.4755], ["C", 0.0, 0.8333, 0.4755], ["C", 0.0, 0.3333, 0.4755], ["Si", 0.1667, 0.6667, 0.4343], ["Si", 0.3333, 0.0, 0.4343], ["Si", 0.1667, 0.1667, 0.4343], ["Si", 0.3333, 0.5, 0.4343], ["Si", 0.5, 0.8333, 0.4343], ["Si", 0.5, 0.3333, 0.4343], ["Si", 0.6667, 0.6667, 0.4343], ["Si", 0.8333, 0.0, 0.4343], ["Si", 0.6667, 0.1667, 0.4343], ["Si", 0.8333, 0.5, 0.4343], ["Si", 0.0, 0.8333, 0.4343], ["Si", 0.0, 0.3333, 0.4343], ["C", 1.0, 0.5, 0.4206], ["C", 0.1667, 0.8333, 0.4206], ["C", 0.0, 0.0, 0.4206], ["C", 0.1667, 0.3333, 0.4206], ["C", 0.3333, 0.6667, 0.4206], ["C", 0.3333, 0.1667, 0.4206], ["C", 0.5, 0.5, 0.4206], ["C", 0.6667, 0.8333, 0.4206], ["C", 0.5, 1.0, 0.4206], ["C", 0.6667, 0.3333, 0.4206], ["C", 0.8333, 0.6667, 0.4206], ["C", 0.8333, 0.1667, 0.4206], ["Si", 1.0, 0.5, 0.3792], ["Si", 0.1667, 0.8333, 0.3792], ["Si", 0.0, 0.0, 0.3792], ["Si", 0.1667, 0.3333, 0.3792], ["Si", 0.3333, 0.6667, 0.3792], ["Si", 0.3333, 0.1667, 0.3792], ["Si", 0.5, 0.5, 0.3792], ["Si", 0.6667, 0.8333, 0.3792], ["Si", 0.5, 1.0, 0.3792], ["Si", 0.6667, 0.3333, 0.3792], ["Si", 0.8333, 0.6667, 0.3792], ["Si", 0.8333, 0.1667, 0.3792], ["C", 0.1667, 0.6667, 0.3654], ["C", 0.3333, 0.0, 0.3654], ["C", 0.1667, 0.1667, 0.3654], ["C", 0.3333, 0.5, 0.3654], ["C", 0.5, 0.8333, 0.3654], ["C", 0.5, 0.3333, 0.3654], ["C", 0.6667, 0.6667, 0.3654], ["C", 0.8333, 0.0, 0.3654], ["C", 0.6667, 0.1667, 0.3654], ["C", 0.8333, 0.5, 0.3654], ["C", 0.0, 0.8333, 0.3654], ["C", 0.0, 0.3333, 0.3654], ["H", 0.1667, 0.6667, 0.342], ["H", 0.3333, 0.0, 0.342], ["H", 0.1667, 0.1667, 0.342], ["H", 0.3333, 0.5, 0.342], ["H", 0.5, 0.8333, 0.342], ["H", 0.5, 0.3333, 0.342], ["H", 0.6667, 0.6667, 0.342], ["H", 0.8333, 0.0, 0.342], ["H", 0.6667, 0.1667, 0.342], ["H", 0.8333, 0.5, 0.342], ["H", 0.0, 0.8333, 0.342], ["H", 0.0, 0.3333, 0.342], ["Si", 0.9948, 0.5045, 0.9978], ["Si", 0.1652, 0.8328, 0.999], ["Si", 0.9988, 0.0018, 0.0022], ["Si", 0.1644, 0.3354, 0.0015], ["Si", 0.3247, 0.6648, 0.0001], ["Si", 0.3298, 0.1652, 0.9964], ["Si", 0.497, 0.499, 0.9989], ["Si", 0.6667, 0.8366, 0.9994], ["Si", 0.5014, 0.0016, 0.9991], ["Si", 0.6635, 0.3356, 0.0003], ["Si", 0.8317, 0.6696, 0.0026], ["Si", 0.836, 0.1727, 0.0004], ["C", 0.1621, 0.6672, 0.0138], ["C", 0.3339, 0.0017, 0.012], ["C", 0.1664, 0.1676, 0.0135], ["C", 0.3324, 0.5011, 0.0136], ["C", 0.4976, 0.8332, 0.0127], ["C", 0.495, 0.3318, 0.0126], ["C", 0.6632, 0.6679, 0.0134], ["C", 0.8325, 0.0026, 0.0142], ["C", 0.6661, 0.1691, 0.0132], ["C", 0.8296, 0.5017, 0.0142], ["C", 0.0, 0.8356, 0.0142], ["C", 0.9997, 0.3387, 0.0136], ["Si", 0.1655, 0.6664, 0.0548], ["Si", 0.3339, 0.0007, 0.0542], ["Si", 0.1672, 0.1667, 0.0551], ["Si", 0.3333, 0.5002, 0.055], ["Si", 0.4995, 0.8332, 0.0546], ["Si", 0.4984, 0.3325, 0.0545], ["Si", 0.6653, 0.6666, 0.055], ["Si", 0.8329, 0.0003, 0.0554], ["Si", 0.6663, 0.1671, 0.0549], ["Si", 0.8329, 0.5001, 0.0552], ["Si", 0.0004, 0.8336, 0.0555], ["Si", 0.9999, 0.3348, 0.0549], ["C", 0.1667, 0.5, 0.0687], ["C", 0.3333, 0.8333, 0.0687], ["C", 0.1667, 1.0, 0.0687], ["C", 0.3333, 0.3333, 0.0687], ["C", 0.5, 0.6667, 0.0687], ["C", 0.5, 0.1667, 0.0687], ["C", 0.6667, 0.5, 0.0687], ["C", 0.8333, 0.8333, 0.0687], ["C", 0.6667, 1.0, 0.0687], ["C", 0.8333, 0.3333, 0.0687], ["C", 0.0, 0.6667, 0.0687], ["C", 0.0, 0.1667, 0.0687], ["Si", 0.1667, 0.5, 0.1102], ["Si", 0.3333, 0.8333, 0.1102], ["Si", 0.1667, 1.0, 0.1102], ["Si", 0.3333, 0.3333, 0.1102], ["Si", 0.5, 0.6667, 0.1102], ["Si", 0.5, 0.1667, 0.1102], ["Si", 0.6667, 0.5, 0.1102], ["Si", 0.8333, 0.8333, 0.1102], ["Si", 0.6667, 1.0, 0.1102], ["Si", 0.8333, 0.3333, 0.1102], ["Si", 0.0, 0.6667, 0.1102], ["Si", 0.0, 0.1667, 0.1102], ["C", 0.1667, 0.6667, 0.124], ["C", 0.3333, 0.0, 0.124], ["C", 0.1667, 0.1667, 0.124], ["C", 0.3333, 0.5, 0.124], ["C", 0.5, 0.8333, 0.124], ["C", 0.5, 0.3333, 0.124], ["C", 0.6667, 0.6667, 0.124], ["C", 0.8333, 0.0, 0.124], ["C", 0.6667, 0.1667, 0.124], ["C", 0.8333, 0.5, 0.124], ["C", 0.0, 0.8333, 0.124], ["C", 0.0, 0.3333, 0.124], ["Si", 0.1667, 0.6667, 0.1653], ["Si", 0.3333, 0.0, 0.1653], ["Si", 0.1667, 0.1667, 0.1653], ["Si", 0.3333, 0.5, 0.1653], ["Si", 0.5, 0.8333, 0.1653], ["Si", 0.5, 0.3333, 0.1653], ["Si", 0.6667, 0.6667, 0.1653], ["Si", 0.8333, 0.0, 0.1653], ["Si", 0.6667, 0.1667, 0.1653], ["Si", 0.8333, 0.5, 0.1653], ["Si", 0.0, 0.8333, 0.1653], ["Si", 0.0, 0.3333, 0.1653], ["C", 1.0, 0.5, 0.1789], ["C", 0.1667, 0.8333, 0.1789], ["C", 0.0, 0.0, 0.1789], ["C", 0.1667, 0.3333, 0.1789], ["C", 0.3333, 0.6667, 0.1789], ["C", 0.3333, 0.1667, 0.1789], ["C", 0.5, 0.5, 0.1789], ["C", 0.6667, 0.8333, 0.1789], ["C", 0.5, 1.0, 0.1789], ["C", 0.6667, 0.3333, 0.1789], ["C", 0.8333, 0.6667, 0.1789], ["C", 0.8333, 0.1667, 0.1789], ["Si", 1.0, 0.5, 0.2203], ["Si", 0.1667, 0.8333, 0.2203], ["Si", 0.0, 0.0, 0.2203], ["Si", 0.1667, 0.3333, 0.2203], ["Si", 0.3333, 0.6667, 0.2203], ["Si", 0.3333, 0.1667, 0.2203], ["Si", 0.5, 0.5, 0.2203], ["Si", 0.6667, 0.8333, 0.2203], ["Si", 0.5, 1.0, 0.2203], ["Si", 0.6667, 0.3333, 0.2203], ["Si", 0.8333, 0.6667, 0.2203], ["Si", 0.8333, 0.1667, 0.2203], ["C", 0.1667, 0.6667, 0.2341], ["C", 0.3333, 0.0, 0.2341], ["C", 0.1667, 0.1667, 0.2341], ["C", 0.3333, 0.5, 0.2341], ["C", 0.5, 0.8333, 0.2341], ["C", 0.5, 0.3333, 0.2341], ["C", 0.6667, 0.6667, 0.2341], ["C", 0.8333, 0.0, 0.2341], ["C", 0.6667, 0.1667, 0.2341], ["C", 0.8333, 0.5, 0.2341], ["C", 0.0, 0.8333, 0.2341], ["C", 0.0, 0.3333, 0.2341], ["H", 0.1667, 0.6667, 0.2575], ["H", 0.3333, 0.0, 0.2575], ["H", 0.1667, 0.1667, 0.2575], ["H", 0.3333, 0.5, 0.2575], ["H", 0.5, 0.8333, 0.2575], ["H", 0.5, 0.3333, 0.2575], ["H", 0.6667, 0.6667, 0.2575], ["H", 0.8333, 0.0, 0.2575], ["H", 0.6667, 0.1667, 0.2575], ["H", 0.8333, 0.5, 0.2575], ["H", 0.0, 0.8333, 0.2575], ["H", 0.0, 0.3333, 0.2575], ["O", 0.9045, 0.0355, 0.8697], ["Y", 0.2349, 0.0162, 0.6726], ["O", 0.6411, 0.7173, 0.761], ["O", 0.9616, 0.8524, 0.8407], ["Al", 0.0742, 0.8223, 0.7265], ["Al", 0.1713, 0.4215, 0.7674], ["Y", 0.0889, 0.4856, 0.8434], ["N", 0.0811, 0.1933, 0.9115], ["Al", 0.5717, 0.0102, 0.8867], ["N", 0.2013, 0.5607, 0.7944], ["N", 0.1728, 0.3425, 0.6356], ["Al", 0.9723, 0.0354, 0.7217], ["O", 0.7993, 0.6619, 0.7967], ["Y", 0.7284, 0.3357, 0.7913], ["O", 0.8599, 0.6679, 0.6355], ["O", 0.0829, 0.7079, 0.8446], ["Y", 0.6407, 0.0129, 0.669], ["Al", 0.8326, 0.346, 0.6564], ["Al", 0.2625, 0.2404, 0.78], ["Al", 0.1466, 0.1671, 0.9481], ["O", 0.8905, 0.1088, 0.746], ["N", 0.684, 0.851, 0.9607], ["O", 0.5195, 0.0033, 0.9622], ["N", 0.2955, 0.5245, 0.9044], ["N", 0.485, 0.5478, 0.8164], ["O", 0.5827, 0.3964, 0.7725], ["O", 0.8414, 0.978, 0.6932], ["O", 0.3098, 0.6521, 0.9645], ["Al", 0.7651, 0.1486, 0.727], ["Al", 0.596, 0.5562, 0.7852], ["O", 0.0448, 0.6775, 0.7498], ["O", 0.6753, 0.8459, 0.6372], ["N", 0.4882, 0.9789, 0.6355], ["O", 0.2957, 0.1049, 0.7679], ["N", 0.2989, 0.4765, 0.6907], ["N", 0.7283, 0.5093, 0.914], ["O", 0.4825, 0.1311, 0.6885], ["Al", 0.6112, 0.0208, 0.8126], ["N", 0.5199, 0.1484, 0.8958], ["O", 0.1074, 0.6109, 0.6899], ["N", 0.5857, 0.9858, 0.7329], ["N", 0.1485, 0.1501, 0.7044], ["Y", 0.7558, 0.8518, 0.842], ["N", 0.3064, 0.9927, 0.8423], ["Al", 0.3402, 0.8102, 0.649], ["O", 0.6254, 0.988, 0.8506], ["Al", 0.3592, 0.1243, 0.8739], ["Al", 0.3736, 0.3785, 0.8384], ["Al", 0.3425, 0.0621, 0.8033], ["N", 0.9363, 0.3566, 0.8862], ["Y", 0.3146, 0.9489, 0.9313], ["N", 0.3431, 0.7189, 0.7412], ["O", 0.0049, 0.0022, 0.6382], ["O", 0.4092, 0.8153, 0.6837], ["Al", 0.2053, 0.7025, 0.7688], ["O", 0.2035, 0.3657, 0.8499], ["O", 0.8701, 0.8338, 0.9115], ["O", 0.4895, 0.4975, 0.6371], ["Y", 0.501, 0.3273, 0.9283], ["Al", 0.8451, 0.8388, 0.9493], ["O", 0.681, 0.3216, 0.6341], ["O", 0.8331, 0.1824, 0.6359], ["O", 0.593, 0.7075, 0.8875], ["O", 0.9845, 0.4924, 0.6361], ["Al", 0.8188, 0.5144, 0.9484], ["O", 0.8555, 0.4656, 0.8299], ["Y", 0.9156, 0.4699, 0.7181], ["Al", 0.2712, 0.811, 0.8307], ["Y", 0.4854, 0.1908, 0.7355], ["Al", 0.2417, 0.3462, 0.8872], ["Al", 0.2997, 0.3399, 0.7141], ["O", 0.0959, 0.2455, 0.7869], ["N", 0.394, 0.3146, 0.8772], ["O", 0.79, 0.1591, 0.802], ["O", 0.8494, 0.9427, 0.797], ["O", 0.7285, 0.0589, 0.91], ["N", 0.3137, 0.1599, 0.9578], ["Y", 0.7447, 0.3826, 0.8758], ["Al", 0.7311, 0.6591, 0.8941], ["O", 0.8332, 0.6798, 0.9656], ["O", 0.2654, 0.8551, 0.7934], ["O", 0.3304, 0.232, 0.8147], ["N", 0.1696, 0.8116, 0.6405], ["O", 0.9976, 0.9997, 0.9645], ["Y", 0.0264, 0.2099, 0.6686], ["Al", 0.4092, 0.6859, 0.8806], ["O", 0.8339, 0.168, 0.9647], ["O", 0.3062, 0.3807, 0.754], ["O", 0.6658, 0.3542, 0.9643], ["O", 0.8207, 0.4915, 0.6779], ["Al", 0.3254, 0.4948, 0.6518], ["N", 0.1737, 0.9807, 0.8932], ["Al", 0.5366, 0.8169, 0.7556], ["O", 0.2627, 0.9315, 0.7196], ["Al", 0.9024, 0.1727, 0.8918], ["O", 0.5334, 0.1256, 0.8019], ["O", 0.471, 0.3532, 0.7104], ["O", 0.9596, 0.8858, 0.7438], ["Al", 0.6882, 0.023, 0.9476], ["O", 0.7461, 0.2878, 0.7461], ["O", 0.1567, 0.3214, 0.9654], ["Al", 0.3994, 0.8819, 0.7176], ["Al", 0.0154, 0.005, 0.895], ["Y", 0.4722, 0.6616, 0.9378], ["O", 0.1653, 0.8351, 0.9637], ["Y", 0.0853, 0.4319, 0.9317], ["Al", 0.8918, 0.6559, 0.8311], ["O", 0.4962, 0.5004, 0.9626], ["N", 0.8342, 0.2453, 0.6909], ["O", 0.7606, 0.6154, 0.8591], ["O", 0.3374, 0.6541, 0.6338], ["Al", 0.0055, 0.6509, 0.6609], ["Al", 0.122, 0.8885, 0.8575], ["Al", 0.9105, 0.1184, 0.7845], ["Y", 0.8311, 0.8178, 0.6631], ["Al", 0.2362, 0.5822, 0.71], ["O", 0.5291, 0.8404, 0.7962], ["Al", 0.3911, 0.6496, 0.8119], ["Al", 0.8299, 0.8083, 0.7724], ["N", 0.9754, 0.507, 0.961], ["Y", 0.5386, 0.3412, 0.6658], ["O", 0.3465, 0.177, 0.6374], ["O", 0.4392, 0.8416, 0.9038], ["O", 0.0957, 0.4437, 0.7357], ["O", 0.0033, 0.7957, 0.6898], ["N", 0.3351, 0.6967, 0.8462]]}, "definitions": "The barrier for holes is the channel's valence edge less the insulator's, and that for electrons is the insulator's conduction edge less the channel's. By our own rule, the glass's valence edge passes over one filled level for every 20 anions, which in oxides usually puts it 0.2 to 0.7 eV under the highest, and with nitrogen can put it further. Its conduction edge passes over up to as many empty levels that are spread over fewer than ten atoms.", "run_times": ["r²SCAN and HSE06 on the channel's crystal (8 atoms): 8 s on 16 vCPUs (Intel Xeon).", "melt, quench and vibrations of the glass with PET-MAD, 6 runs (122 atoms): 3,334 to 5,099 s each on 4 vCPUs (AMD EPYC).", "r²SCAN relaxation of the glass in the DFT code, 6 runs (122 atoms): 118 to 398 s each on 16 vCPUs (AMD EPYC, Intel Xeon).", "levels of the glass in the DFT code, once with HSE06 and twice with dielectric-dependent PBE0, 6 runs (122 atoms): 185 to 794 s each on 16 vCPUs (AMD EPYC, Intel Xeon).", "melt and quench of the insulator on the channel with PET-MAD, 10 runs (294 atoms): 912 to 1,778 s each on 16 vCPUs (AMD EPYC, Intel Xeon).", "r²SCAN relaxation of the stack in the DFT code, 10 runs (390 atoms): 151 to 631 s each on 16 vCPUs (AMD EPYC, Intel Xeon)."]}